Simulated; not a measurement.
{"formula": "Ba2CuZnSn2", "space_group": "P-6m2", "property": "optical response and colour of a metal", "method": {"name": "r²SCAN", "program": "dft", "known_error": "In our tests on 21 metals, its reflectance near 633 nm missed the measured one by 4 percentage points in the median, but by 19 to 28 in copper, TiN and AuAl₂, and in an earlier test by 38 in VN."}, "notes": ["The spectrum is that of independent particles, without local fields or spin–orbit coupling. The free electrons' damping isn't calculated, but taken as 0.1 eV. The transitions between bands are smeared by 0.1 eV, and their lifetimes, which would smooth peaks and dips, are left out.", "A reflectance is a flat surface's at normal incidence, and the colour is that of its mirror reflection in daylight. They and ε are means over polarisations. The film is free-standing and has that mean ε, and the sunlight is AM1.5G. The sphere is far smaller than the wavelength, and a value for a range is a mean over photon energy. The dip is the lowest clear local minimum from 390 to 750 nm, and its place is only rough.", "The lowest plasmon is taken as the first energy at which ε₁ rises through zero with an ε₂ under 2, or under 5 if that zero is sharp. The strongest peak of energy loss can lie far higher."], "values": {"unscreened_plasma_energy_of_free_electrons_eV": 3.05, "least_unscreened_plasma_energy_over_polarisations_eV": 0.35, "polarisation_of_plasmon_and_onset": "across c", "lowest_plasmon_eV": 2.39, "interband_onset_eV": null, "width_of_clear_window_above_plasmon_eV": 0.0, "reflectance_percent": {"450 nm": 29, "550 nm": 41, "633 nm": 55, "650 nm": 55}, "permittivity_at_633_nm": {"ε1": -4.1, "ε2": 9.5}, "dip_in_reflectance": {"wavelength_nm": 500, "reflectance_percent": 20}, "interband_ε2": {"0.5 eV": 14, "0.75 eV": 20, "1 eV": 22, "1.25 eV": 28, "1.5 eV": 13, "2 eV": 8.3, "3 eV": 10, "5 eV": 7.0}, "plasmonic_quality_−ε1/ε2_at_633_nm": 0.43, "colour_CIELAB": {"L*": 70, "a*": 15, "b*": 17, "C*": 23}, "sunlight_absorbed_by_an_opaque_piece_percent": 52, "daylight_through_a_10_nm_film_percent": 57, "width_of_hyperbolic_range_eV": 0.13, "absorption_of_a_small_sphere_in_water_um2_per_um3": {"400 to 700 nm": 21, "700 to 1350 nm": 5.9}, "mean_interband_ε2_from_800_to_2500_nm": 21}, "structure": {"cell": {"a": 4.601, "c": 10.169}, "sites": [["Ba", "2g", 0, 0, 0.2421], ["Cu", "1c", "1/3", "2/3", 0], ["Zn", "1f", "2/3", "1/3", 0.5], ["Sn", "1d", "1/3", "2/3", 0.5], ["Sn", "1e", "2/3", "1/3", 0]], "relaxed_in": "r²SCAN", "starting_structure": "a calculated one from the Open Quantum Materials Database"}, "ground_state": {"method": "r²SCAN", "program": "dft", "energy_above_hull_meV_per_atom": 66, "magnetic_order": "none"}, "notes_on_the_results": {"notes": ["The free electrons' plasma energy is 3.05 eV (3.7 across c and 0.3 along c). The plasmon is given for light polarised across c, where the crystal conducts best. That polarisation's ε₁ first rises through zero at 0.71 eV, but with an ε₂ of 30 that is too damped to count as a plasmon. The lowest zero that is sharp, or has little loss, is the plasmon at 2.39 eV. By axis, the lowest plasmons are: 2.39 eV (a zero at 0.71 eV is too damped) across c and none under 8 eV along c.", "Up to 8 eV, the mean ε₂ of the transitions between bands has local peaks of 28 at 1.2 eV and 11 at 3.1 eV. For light polarised across c, the ε₂ of the transitions between bands is already over 1 at 0.3 eV, the lowest energy that is looked at, so no onset is given. It is over 1 at the plasmon, so no clear window, in which it would stay under 1, opens there.", "At 633 nm, by axis, ε is −8.2 + 9.5i across c and 4.2 + 9.6i along c. Depending on the polarisation, it reflects 64% across c and 36% along c, a contrast of 28 points.", "Between 0.5 and 5 eV, a small sphere of it in water absorbs with its most prominent peak at 2.26 eV, where its cross-section for each volume is 43 μm² per μm³ and ε is −2.5 + 4.0i for the polarisation that absorbs most. By 5 eV that cross-section has risen further, to 76. The sphere's plasmon needs ε₁ near −3.5 and a small ε₂.", "From 0.3 eV, the lowest energy that is looked at, to 0.43 eV the crystal is hyperbolic: ε₁ is negative for one polarisation and positive for another, and in both larger in size than ε₂. The loss matters least at 0.30 eV, where ε is −102 + 49i across c and 16 + 0.99i along c. Its upper end is set by the negative ε₁, and just beyond it ε is −26 + 27i across c."]}, "run_times": {"this_property": ["r²SCAN single point with independent-particle optics (6 atoms, 500 k-points, 101 bands, k·p interpolation between the k-points): 78 s on 4 vCPUs (Intel Xeon)."]}}